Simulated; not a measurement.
{"material": "amorphous La₀.₈Zr₀.₂O₀.₉₇N₀.₄₂ on GaN", "family": "amorphous insulators on GaN and silicon carbide", "design": {"channel": "GaN", "host": "La", "guest": "Zr", "share": 0.2, "nitrogen": 0.3}, "what": "one periodic stack of amorphous La₀.₈Zr₀.₂O₀.₉₇N₀.₄₂ and GaN(0001), with two interfaces", "formula": "Ga120La33Zr8H18N139O46", "method": "Quenched from the melt with the learned potential PET-MAD, and partly relaxed in r²SCAN with the channel's inner planes held. The barriers use this stack's line-up, HSE06 edges for the channel, and dielectric-dependent PBE0 edges for the vibrating glass. The channel is two mirrored halves, whose backs are capped with hydrogen and face each other across a gap.", "check_against_measurements": {"summary": "Barriers for holes were compared with 18 photoemission values from three groups, mostly of simple oxides on GaN. A change of insulator within one group's values was 0.63 eV off, against 1.03 eV for predicting no change, but among the metal oxides alone it was hardly better than predicting no change. Barriers for electrons failed the same check (1.6 eV off, no better than no change), and oxynitrides, the interface's own dipole and the other properties are unchecked.", "properties": {"barrier for holes": {"bar": "missed, with an error in a change of 0.63 eV, where 0.5 was allowed and predicting no change gives 1.03", "least_change_taken_as_resolved": "0.65 eV"}}, "failed": {"barrier for electrons": "an error in a change of 1.63 eV, against a bar of 0.50 and 1.60 for predicting no change"}}, "known_limit": "Against 12 measured cases on GaN and SiC, ten of this method's conduction edges were within about 0.8 eV, as often high as low. MgO's was about 3 eV too low, and that of an oxide of Al and Ti 1.5 eV too high. So a change in the barrier for electrons between insulators was no better than predicting none.", "caveats": ["By our own rule, a cell is partly crystallised if its cations' strongest Bragg peak is over half a perfect crystal's. Glassy ones have 0.15 to 0.4 of it, and some lie between.", "The hybrid's gaps of these glasses can miss those of real films by about 2 eV either way. Silica's is 9.9 eV against a measured 8.9 (Afanas'ev and Stesmans, 2000), and MgO's barriers on GaN are 2.3 eV for holes and 0.1 for electrons, against a measured 1.2 and 2.8 (Supardan and colleagues, 2019)."], "against_photoemission": "This very pair wasn't compared. In the check's La₂O₃ on GaN, the barrier for holes is 0.97 eV below one group's measured value. Nitrogen moves the valence edge, and this design may miss by another amount.", "quench_ps": 13.8, "partly_crystallised": false, "strongest_bragg_peak_of_the_cations": 0.304, "barriers_ev": {"electrons": 1.104, "holes": -0.916}, "r2scan_gap_at_one_k_point_ev": 1.317, "largest_force_left_ev_angstrom": 0.484, "structure_from_learned_potential": {"lattice_angstrom": [[9.567, 5.524, 0.0], [-9.567, 5.524, 0.0], [0.0, 0.0, 48.777]], "sites_fractional": [["Ga", 0.0002, 0.5225, 0.5766], ["Ga", 0.1615, 0.8287, 0.5681], ["Ga", 0.9948, 0.996, 0.5777], ["Ga", 0.1674, 0.3371, 0.5687], ["Ga", 0.3252, 0.6603, 0.5749], ["Ga", 0.3331, 0.1643, 0.5773], ["Ga", 0.5066, 0.507, 0.5767], ["Ga", 0.6682, 0.8327, 0.5747], ["Ga", 0.4988, 0.987, 0.5782], ["Ga", 0.6561, 0.3239, 0.5752], ["Ga", 0.8503, 0.6601, 0.5749], ["Ga", 0.8382, 0.1794, 0.5755], ["N", 0.1667, 0.6673, 0.5594], ["N", 0.3342, 0.9979, 0.5632], ["N", 0.1642, 0.1649, 0.5642], ["N", 0.3382, 0.5002, 0.5616], ["N", 0.4967, 0.8244, 0.5621], ["N", 0.4937, 0.3328, 0.5631], ["N", 0.679, 0.6678, 0.5633], ["N", 0.8356, 0.007, 0.5633], ["N", 0.661, 0.1588, 0.5629], ["N", 0.8228, 0.4852, 0.5603], ["N", 0.9995, 0.8376, 0.5602], ["N", 0.0051, 0.3486, 0.5628], ["Ga", 0.1665, 0.665, 0.5202], ["Ga", 0.3357, 0.0013, 0.5219], ["Ga", 0.1663, 0.1643, 0.5221], ["Ga", 0.336, 0.5017, 0.5212], ["Ga", 0.4998, 0.833, 0.5222], ["Ga", 0.4997, 0.3339, 0.5226], ["Ga", 0.6686, 0.6667, 0.5226], ["Ga", 0.8338, 0.0011, 0.5227], ["Ga", 0.6656, 0.1655, 0.5226], ["Ga", 0.8317, 0.4977, 0.5213], ["Ga", 0.9981, 0.8338, 0.5206], ["Ga", 0.9987, 0.3354, 0.5217], ["N", 0.0, 0.5, 0.5089], ["N", 0.1667, 0.8333, 0.5089], ["N", 0.0, 0.0, 0.5089], ["N", 0.1667, 0.3333, 0.5089], ["N", 0.3333, 0.6667, 0.5089], ["N", 0.3333, 0.1667, 0.5089], ["N", 0.5, 0.5, 0.5089], ["N", 0.6667, 0.8333, 0.5089], ["N", 0.5, 0.0, 0.5089], ["N", 0.6667, 0.3333, 0.5089], ["N", 0.8333, 0.6667, 0.5089], ["N", 0.8333, 0.1667, 0.5089], ["Ga", 0.0, 0.5, 0.4687], ["Ga", 0.1667, 0.8333, 0.4687], ["Ga", 0.0, 0.0, 0.4687], ["Ga", 0.1667, 0.3333, 0.4687], ["Ga", 0.3333, 0.6667, 0.4687], ["Ga", 0.3333, 0.1667, 0.4687], ["Ga", 0.5, 0.5, 0.4687], ["Ga", 0.6667, 0.8333, 0.4687], ["Ga", 0.5, 0.0, 0.4687], ["Ga", 0.6667, 0.3333, 0.4687], ["Ga", 0.8333, 0.6667, 0.4687], ["Ga", 0.8333, 0.1667, 0.4687], ["N", 0.1667, 0.6667, 0.4556], ["N", 0.3333, 1.0, 0.4556], ["N", 0.1667, 0.1667, 0.4556], ["N", 0.3333, 0.5, 0.4556], ["N", 0.5, 0.8333, 0.4556], ["N", 0.5, 0.3333, 0.4556], ["N", 0.6667, 0.6667, 0.4556], ["N", 0.8333, 1.0, 0.4556], ["N", 0.6667, 0.1667, 0.4556], ["N", 0.8333, 0.5, 0.4556], ["N", 0.0, 0.8333, 0.4556], ["N", 1.0, 0.3333, 0.4556], ["Ga", 0.1667, 0.6667, 0.4155], ["Ga", 0.3333, 1.0, 0.4155], ["Ga", 0.1667, 0.1667, 0.4155], ["Ga", 0.3333, 0.5, 0.4155], ["Ga", 0.5, 0.8333, 0.4155], ["Ga", 0.5, 0.3333, 0.4155], ["Ga", 0.6667, 0.6667, 0.4155], ["Ga", 0.8333, 1.0, 0.4155], ["Ga", 0.6667, 0.1667, 0.4155], ["Ga", 0.8333, 0.5, 0.4155], ["Ga", 0.0, 0.8333, 0.4155], ["Ga", 1.0, 0.3333, 0.4155], ["N", 0.0, 0.5, 0.4024], ["N", 0.1667, 0.8333, 0.4024], ["N", 0.0, 0.0, 0.4024], ["N", 0.1667, 0.3333, 0.4024], ["N", 0.3333, 0.6667, 0.4024], ["N", 0.3333, 0.1667, 0.4024], ["N", 0.5, 0.5, 0.4024], ["N", 0.6667, 0.8333, 0.4024], ["N", 0.5, 0.0, 0.4024], ["N", 0.6667, 0.3333, 0.4024], ["N", 0.8333, 0.6667, 0.4024], ["N", 0.8333, 0.1667, 0.4024], ["Ga", 0.0, 0.5, 0.3622], ["Ga", 0.1667, 0.8333, 0.3622], ["Ga", 0.0, 0.0, 0.3622], ["Ga", 0.1667, 0.3333, 0.3622], ["Ga", 0.3333, 0.6667, 0.3622], ["Ga", 0.3333, 0.1667, 0.3622], ["Ga", 0.5, 0.5, 0.3622], ["Ga", 0.6667, 0.8333, 0.3622], ["Ga", 0.5, 0.0, 0.3622], ["Ga", 0.6667, 0.3333, 0.3622], ["Ga", 0.8333, 0.6667, 0.3622], ["Ga", 0.8333, 0.1667, 0.3622], ["N", 0.1667, 0.6667, 0.3491], ["N", 0.3333, 1.0, 0.3491], ["N", 0.1667, 0.1667, 0.3491], ["N", 0.3333, 0.5, 0.3491], ["N", 0.5, 0.8333, 0.3491], ["N", 0.5, 0.3333, 0.3491], ["N", 0.6667, 0.6667, 0.3491], ["N", 0.8333, 1.0, 0.3491], ["N", 0.6667, 0.1667, 0.3491], ["N", 0.8333, 0.5, 0.3491], ["N", 0.0, 0.8333, 0.3491], ["N", 1.0, 0.3333, 0.3491], ["H", 0.3333, 1.0, 0.3282], ["H", 0.1667, 0.1667, 0.3282], ["H", 0.3333, 0.5, 0.3282], ["H", 0.5, 0.8333, 0.3282], ["H", 0.6667, 0.6667, 0.3282], ["H", 0.6667, 0.1667, 0.3282], ["H", 0.8333, 0.5, 0.3282], ["H", 0.0, 0.8333, 0.3282], ["H", 1.0, 0.3333, 0.3282], ["Ga", 0.9763, 0.4863, 0.9992], ["Ga", 0.1655, 0.8293, 0.9995], ["Ga", 0.0064, 0.0069, 0.997], ["Ga", 0.1661, 0.3393, 0.9986], ["Ga", 0.3302, 0.662, 0.0058], ["Ga", 0.3499, 0.1938, 0.9967], ["Ga", 0.5142, 0.5194, 0.0019], ["Ga", 0.652, 0.8137, 0.999], ["Ga", 0.4963, 0.0032, 0.9958], ["Ga", 0.6888, 0.3562, 0.001], ["Ga", 0.8412, 0.6711, 0.0113], ["Ga", 0.8294, 0.1614, 0.9943], ["N", 0.1585, 0.6568, 0.0119], ["N", 0.3327, 0.0066, 0.0103], ["N", 0.1718, 0.1737, 0.0119], ["N", 0.3349, 0.4991, 0.0147], ["N", 0.4965, 0.8354, 0.0115], ["N", 0.516, 0.3501, 0.0134], ["N", 0.6769, 0.6744, 0.0172], ["N", 0.8256, 0.9916, 0.0097], ["N", 0.6657, 0.1694, 0.0102], ["N", 0.8398, 0.5082, 0.0195], ["N", 0.0067, 0.8418, 0.0134], ["N", 0.9936, 0.3284, 0.0119], ["Ga", 0.1634, 0.6647, 0.0534], ["Ga", 0.3344, 0.0025, 0.0517], ["Ga", 0.168, 0.1679, 0.0521], ["Ga", 0.3323, 0.4975, 0.0545], ["Ga", 0.5013, 0.8359, 0.0534], ["Ga", 0.5018, 0.3345, 0.0533], ["Ga", 0.6658, 0.6674, 0.0562], ["Ga", 0.8329, 0.9997, 0.0514], ["Ga", 0.6674, 0.1666, 0.0517], ["Ga", 0.8335, 0.4984, 0.0575], ["Ga", 0.0039, 0.8383, 0.0544], ["Ga", 0.9988, 0.3316, 0.0522], ["N", 0.0, 0.5, 0.0664], ["N", 0.1667, 0.8333, 0.0664], ["N", 0.0, 0.0, 0.0664], ["N", 0.1667, 0.3333, 0.0664], ["N", 0.3333, 0.6667, 0.0664], ["N", 0.3333, 0.1667, 0.0664], ["N", 0.5, 0.5, 0.0664], ["N", 0.6667, 0.8333, 0.0664], ["N", 0.5, 0.0, 0.0664], ["N", 0.6667, 0.3333, 0.0664], ["N", 0.8333, 0.6667, 0.0664], ["N", 0.8333, 0.1667, 0.0664], ["Ga", 0.0, 0.5, 0.1065], ["Ga", 0.1667, 0.8333, 0.1065], ["Ga", 0.0, 0.0, 0.1065], ["Ga", 0.1667, 0.3333, 0.1065], ["Ga", 0.3333, 0.6667, 0.1065], ["Ga", 0.3333, 0.1667, 0.1065], ["Ga", 0.5, 0.5, 0.1065], ["Ga", 0.6667, 0.8333, 0.1065], ["Ga", 0.5, 0.0, 0.1065], ["Ga", 0.6667, 0.3333, 0.1065], ["Ga", 0.8333, 0.6667, 0.1065], ["Ga", 0.8333, 0.1667, 0.1065], ["N", 0.1667, 0.6667, 0.1196], ["N", 0.3333, 1.0, 0.1196], ["N", 0.1667, 0.1667, 0.1196], ["N", 0.3333, 0.5, 0.1196], ["N", 0.5, 0.8333, 0.1196], ["N", 0.5, 0.3333, 0.1196], ["N", 0.6667, 0.6667, 0.1196], ["N", 0.8333, 1.0, 0.1196], ["N", 0.6667, 0.1667, 0.1196], ["N", 0.8333, 0.5, 0.1196], ["N", 0.0, 0.8333, 0.1196], ["N", 1.0, 0.3333, 0.1196], ["Ga", 0.1667, 0.6667, 0.1597], ["Ga", 0.3333, 1.0, 0.1597], ["Ga", 0.1667, 0.1667, 0.1597], ["Ga", 0.3333, 0.5, 0.1597], ["Ga", 0.5, 0.8333, 0.1597], ["Ga", 0.5, 0.3333, 0.1597], ["Ga", 0.6667, 0.6667, 0.1597], ["Ga", 0.8333, 1.0, 0.1597], ["Ga", 0.6667, 0.1667, 0.1597], ["Ga", 0.8333, 0.5, 0.1597], ["Ga", 0.0, 0.8333, 0.1597], ["Ga", 1.0, 0.3333, 0.1597], ["N", 0.0, 0.5, 0.1729], ["N", 0.1667, 0.8333, 0.1729], ["N", 0.0, 0.0, 0.1729], ["N", 0.1667, 0.3333, 0.1729], ["N", 0.3333, 0.6667, 0.1729], ["N", 0.3333, 0.1667, 0.1729], ["N", 0.5, 0.5, 0.1729], ["N", 0.6667, 0.8333, 0.1729], ["N", 0.5, 0.0, 0.1729], ["N", 0.6667, 0.3333, 0.1729], ["N", 0.8333, 0.6667, 0.1729], ["N", 0.8333, 0.1667, 0.1729], ["Ga", 0.0, 0.5, 0.213], ["Ga", 0.1667, 0.8333, 0.213], ["Ga", 0.0, 0.0, 0.213], ["Ga", 0.1667, 0.3333, 0.213], ["Ga", 0.3333, 0.6667, 0.213], ["Ga", 0.3333, 0.1667, 0.213], ["Ga", 0.5, 0.5, 0.213], ["Ga", 0.6667, 0.8333, 0.213], ["Ga", 0.5, 0.0, 0.213], ["Ga", 0.6667, 0.3333, 0.213], ["Ga", 0.8333, 0.6667, 0.213], ["Ga", 0.8333, 0.1667, 0.213], ["N", 0.1667, 0.6667, 0.2261], ["N", 0.3333, 1.0, 0.2261], ["N", 0.1667, 0.1667, 0.2261], ["N", 0.3333, 0.5, 0.2261], ["N", 0.5, 0.8333, 0.2261], ["N", 0.5, 0.3333, 0.2261], ["N", 0.6667, 0.6667, 0.2261], ["N", 0.8333, 1.0, 0.2261], ["N", 0.6667, 0.1667, 0.2261], ["N", 0.8333, 0.5, 0.2261], ["N", 0.0, 0.8333, 0.2261], ["N", 1.0, 0.3333, 0.2261], ["H", 0.3333, 1.0, 0.247], ["H", 0.1667, 0.1667, 0.247], ["H", 0.3333, 0.5, 0.247], ["H", 0.5, 0.8333, 0.247], ["H", 0.6667, 0.6667, 0.247], ["H", 0.6667, 0.1667, 0.247], ["H", 0.8333, 0.5, 0.247], ["H", 0.0, 0.8333, 0.247], ["H", 1.0, 0.3333, 0.247], ["N", 0.8324, 0.1632, 0.9549], ["La", 0.8505, 0.417, 0.6373], ["N", 0.0489, 0.1982, 0.9005], ["N", 0.5434, 0.6378, 0.9684], ["O", 0.5133, 0.5374, 0.6144], ["N", 0.5884, 0.3443, 0.8479], ["O", 0.8802, 0.0768, 0.6832], ["La", 0.7685, 0.1988, 0.703], ["N", 0.9625, 0.6401, 0.606], ["N", 0.2824, 0.0497, 0.8952], ["N", 0.2327, 0.2583, 0.7228], ["O", 0.1265, 0.04, 0.7789], ["O", 0.6855, 0.1798, 0.658], ["O", 0.8666, 0.2255, 0.6124], ["La", 0.4622, 0.3697, 0.6454], ["Zr", 0.8036, 0.4114, 0.8716], ["Zr", 0.3913, 0.4395, 0.9483], ["La", 0.1963, 0.4682, 0.8869], ["La", 0.5669, 0.509, 0.8741], ["O", 0.9433, 0.5861, 0.7392], ["O", 0.5335, 0.9013, 0.8818], ["N", 0.1866, 0.3726, 0.9596], ["La", 0.4837, 0.1144, 0.8632], ["O", 0.985, 0.1737, 0.808], ["O", 0.6184, 0.8243, 0.758], ["La", 0.2826, 0.9721, 0.8028], ["O", 0.5398, 0.5878, 0.8299], ["Zr", 0.3707, 0.9286, 0.6985], ["O", 0.4875, 0.3834, 0.7802], ["O", 0.4847, 0.9968, 0.9572], ["Zr", 0.021, 0.1859, 0.9419], ["O", 0.8611, 0.7521, 0.7894], ["O", 0.3082, 0.3449, 0.8663], ["O", 0.1271, 0.7716, 0.8217], ["La", 0.0753, 0.0572, 0.6917], ["La", 0.0481, 0.7628, 0.8696], ["O", 0.7088, 0.5083, 0.6561], ["O", 0.9845, 0.9568, 0.8654], ["La", 0.0207, 0.8248, 0.7544], ["N", 0.3062, 0.956, 0.7376], ["La", 0.0366, 0.5891, 0.9341], ["O", 0.9328, 0.9152, 0.7247], ["O", 0.2695, 0.74, 0.6794], ["O", 0.3052, 0.5645, 0.7292], ["La", 0.0762, 0.232, 0.7623], ["La", 0.1557, 0.894, 0.6345], ["O", 0.272, 0.5924, 0.8464], ["La", 0.1435, 0.5695, 0.8091], ["La", 0.3414, 0.334, 0.8192], ["O", 0.7562, 0.1609, 0.7679], ["La", 0.4966, 0.7905, 0.8362], ["O", 0.2606, 0.6121, 0.6098], ["O", 0.568, 0.5886, 0.7243], ["N", 0.4877, 0.9546, 0.6172], ["N", 0.4014, 0.2577, 0.959], ["La", 0.7199, 0.5286, 0.81], ["N", 0.2559, 0.1003, 0.8363], ["O", 0.1364, 0.7917, 0.9629], ["La", 0.6913, 0.8383, 0.712], ["O", 0.3389, 0.4732, 0.6661], ["Zr", 0.1795, 0.1305, 0.8755], ["O", 0.7198, 0.8372, 0.914], ["O", 0.7594, 0.2083, 0.8656], ["La", 0.5275, 0.9592, 0.7614], ["Zr", 0.838, 0.3766, 0.7588], ["O", 0.9854, 0.9562, 0.6148], ["N", 0.8679, 0.4229, 0.8003], ["O", 0.9759, 0.7457, 0.9155], ["Zr", 0.3683, 0.4516, 0.7057], ["O", 0.6302, 0.3068, 0.6135], ["La", 0.8076, 0.0192, 0.8816], ["O", 0.2301, 0.4251, 0.7875], ["O", 0.2615, 0.6575, 0.9196], ["O", 0.9948, 0.8462, 0.6658], ["O", 0.667, 0.8308, 0.6123], ["N", 0.006, 0.5276, 0.8841], ["La", 0.8383, 0.7821, 0.9424], ["N", 0.8332, 0.4377, 0.9687], ["La", 0.4233, 0.2268, 0.7397], ["La", 0.9505, 0.9554, 0.8173], ["O", 0.3357, 0.1424, 0.6152], ["O", 0.6963, 0.3867, 0.9057], ["O", 0.5087, 0.0186, 0.8196], ["O", 0.7433, 0.9484, 0.8354], ["O", 0.3694, 0.7434, 0.7918], ["La", 0.6724, 0.241, 0.9427], ["N", 0.3467, 0.0455, 0.6676], ["N", 0.6713, 0.3205, 0.7327], ["O", 0.653, 0.7768, 0.6658], ["O", 0.9794, 0.3494, 0.7363], ["N", 0.566, 0.9704, 0.711], ["La", 0.7282, 0.5125, 0.7047], ["O", 0.8203, 0.605, 0.8566], ["N", 0.0205, 0.0063, 0.9579], ["O", 0.9053, 0.44, 0.6838], ["La", 0.77, 0.0313, 0.6388], ["La", 0.4237, 0.6991, 0.6412], ["La", 0.7769, 0.1741, 0.8162], ["O", 0.4276, 0.5237, 0.9113], ["La", 0.7836, 0.727, 0.6357], ["O", 0.4897, 0.3612, 0.6944], ["La", 0.1082, 0.5642, 0.7104], ["La", 0.4558, 0.5973, 0.7682], ["Zr", 0.5023, 0.1158, 0.6365], ["La", 0.4892, 0.7995, 0.9256], ["La", 0.2533, 0.0141, 0.9415]]}, "structure_after_r2scan": {"lattice_angstrom": [[9.567, 5.524, 0.0], [-9.567, 5.524, 0.0], [0.0, 0.0, 48.777]], "sites_fractional": [["Ga", 0.0025, 0.521, 0.5746], ["Ga", 0.1461, 0.8167, 0.5736], ["Ga", 0.9927, 0.9995, 0.5779], ["Ga", 0.1664, 0.3364, 0.569], ["Ga", 0.3242, 0.6637, 0.5754], ["Ga", 0.3328, 0.1611, 0.5787], ["Ga", 0.5033, 0.5049, 0.5761], ["Ga", 0.6672, 0.8321, 0.5755], ["Ga", 0.495, 0.9858, 0.5788], ["Ga", 0.6562, 0.3245, 0.5751], ["Ga", 0.8498, 0.6632, 0.5738], ["Ga", 0.8365, 0.1795, 0.5744], ["N", 0.1679, 0.6688, 0.5589], ["N", 0.3259, 0.9903, 0.5646], ["N", 0.1653, 0.1657, 0.5644], ["N", 0.3353, 0.5017, 0.5618], ["N", 0.4972, 0.8253, 0.5623], ["N", 0.4928, 0.3314, 0.563], ["N", 0.6764, 0.6669, 0.5631], ["N", 0.8319, 0.0068, 0.5627], ["N", 0.6587, 0.1591, 0.5626], ["N", 0.8232, 0.4868, 0.5605], ["N", 0.997, 0.8415, 0.5602], ["N", 0.0046, 0.3474, 0.5616], ["Ga", 0.1673, 0.667, 0.5204], ["Ga", 0.3328, 0.9983, 0.5235], ["Ga", 0.1666, 0.164, 0.5226], ["Ga", 0.3355, 0.5022, 0.5216], ["Ga", 0.4997, 0.8331, 0.5226], ["Ga", 0.4989, 0.3331, 0.5228], ["Ga", 0.6687, 0.6671, 0.5227], ["Ga", 0.8332, 0.0006, 0.5228], ["Ga", 0.6646, 0.165, 0.5227], ["Ga", 0.8315, 0.4977, 0.5213], ["Ga", 0.9998, 0.8349, 0.5212], ["Ga", 0.9993, 0.3355, 0.5213], ["N", 0.0, 0.5, 0.5089], ["N", 0.1667, 0.8333, 0.5089], ["N", 0.0, 0.0, 0.5089], ["N", 0.1667, 0.3333, 0.5089], ["N", 0.3333, 0.6667, 0.5089], ["N", 0.3333, 0.1667, 0.5089], ["N", 0.5, 0.5, 0.5089], ["N", 0.6667, 0.8333, 0.5089], ["N", 0.5, 0.0, 0.5089], ["N", 0.6667, 0.3333, 0.5089], ["N", 0.8333, 0.6667, 0.5089], ["N", 0.8333, 0.1667, 0.5089], ["Ga", 0.0, 0.5, 0.4687], ["Ga", 0.1667, 0.8333, 0.4687], ["Ga", 0.0, 0.0, 0.4687], ["Ga", 0.1667, 0.3333, 0.4687], ["Ga", 0.3333, 0.6667, 0.4687], ["Ga", 0.3333, 0.1667, 0.4687], ["Ga", 0.5, 0.5, 0.4687], ["Ga", 0.6667, 0.8333, 0.4687], ["Ga", 0.5, 0.0, 0.4687], ["Ga", 0.6667, 0.3333, 0.4687], ["Ga", 0.8333, 0.6667, 0.4687], ["Ga", 0.8333, 0.1667, 0.4687], ["N", 0.1667, 0.6667, 0.4556], ["N", 0.3333, 1.0, 0.4556], ["N", 0.1667, 0.1667, 0.4556], ["N", 0.3333, 0.5, 0.4556], ["N", 0.5, 0.8333, 0.4556], ["N", 0.5, 0.3333, 0.4556], ["N", 0.6667, 0.6667, 0.4556], ["N", 0.8333, 1.0, 0.4556], ["N", 0.6667, 0.1667, 0.4556], ["N", 0.8333, 0.5, 0.4556], ["N", 0.0, 0.8333, 0.4556], ["N", 1.0, 0.3333, 0.4556], ["Ga", 0.1667, 0.6667, 0.4155], ["Ga", 0.3333, 1.0, 0.4155], ["Ga", 0.1667, 0.1667, 0.4155], ["Ga", 0.3333, 0.5, 0.4155], ["Ga", 0.5, 0.8333, 0.4155], ["Ga", 0.5, 0.3333, 0.4155], ["Ga", 0.6667, 0.6667, 0.4155], ["Ga", 0.8333, 1.0, 0.4155], ["Ga", 0.6667, 0.1667, 0.4155], ["Ga", 0.8333, 0.5, 0.4155], ["Ga", 0.0, 0.8333, 0.4155], ["Ga", 1.0, 0.3333, 0.4155], ["N", 0.0, 0.5, 0.4024], ["N", 0.1667, 0.8333, 0.4024], ["N", 0.0, 0.0, 0.4024], ["N", 0.1667, 0.3333, 0.4024], ["N", 0.3333, 0.6667, 0.4024], ["N", 0.3333, 0.1667, 0.4024], ["N", 0.5, 0.5, 0.4024], ["N", 0.6667, 0.8333, 0.4024], ["N", 0.5, 0.0, 0.4024], ["N", 0.6667, 0.3333, 0.4024], ["N", 0.8333, 0.6667, 0.4024], ["N", 0.8333, 0.1667, 0.4024], ["Ga", 0.0, 0.5, 0.3622], ["Ga", 0.1667, 0.8333, 0.3622], ["Ga", 0.0, 0.0, 0.3622], ["Ga", 0.1667, 0.3333, 0.3622], ["Ga", 0.3333, 0.6667, 0.3622], ["Ga", 0.3333, 0.1667, 0.3622], ["Ga", 0.5, 0.5, 0.3622], ["Ga", 0.6667, 0.8333, 0.3622], ["Ga", 0.5, 0.0, 0.3622], ["Ga", 0.6667, 0.3333, 0.3622], ["Ga", 0.8333, 0.6667, 0.3622], ["Ga", 0.8333, 0.1667, 0.3622], ["N", 0.1667, 0.6667, 0.3491], ["N", 0.3333, 1.0, 0.3491], ["N", 0.1667, 0.1667, 0.3491], ["N", 0.3333, 0.5, 0.3491], ["N", 0.5, 0.8333, 0.3491], ["N", 0.5, 0.3333, 0.3491], ["N", 0.6667, 0.6667, 0.3491], ["N", 0.8333, 1.0, 0.3491], ["N", 0.6667, 0.1667, 0.3491], ["N", 0.8333, 0.5, 0.3491], ["N", 0.0, 0.8333, 0.3491], ["N", 1.0, 0.3333, 0.3491], ["H", 0.3333, 1.0, 0.3282], ["H", 0.1667, 0.1667, 0.3282], ["H", 0.3333, 0.5, 0.3282], ["H", 0.5, 0.8333, 0.3282], ["H", 0.6667, 0.6667, 0.3282], ["H", 0.6667, 0.1667, 0.3282], ["H", 0.8333, 0.5, 0.3282], ["H", 0.0, 0.8333, 0.3282], ["H", 1.0, 0.3333, 0.3282], ["Ga", 0.9809, 0.4885, 0.999], ["Ga", 0.1684, 0.8272, 0.9994], ["Ga", 0.008, 0.0059, 0.9971], ["Ga", 0.1622, 0.3372, 0.9991], ["Ga", 0.3469, 0.6594, 0.9996], ["Ga", 0.3477, 0.1954, 0.9974], ["Ga", 0.5053, 0.5132, 0.0023], ["Ga", 0.6511, 0.8189, 0.9998], ["Ga", 0.4964, 0.0049, 0.9963], ["Ga", 0.691, 0.3569, 0.0007], ["Ga", 0.8414, 0.6684, 0.0097], ["Ga", 0.8293, 0.1617, 0.9943], ["N", 0.1689, 0.6561, 0.0105], ["N", 0.3322, 0.0082, 0.0105], ["N", 0.1701, 0.1729, 0.0125], ["N", 0.3303, 0.493, 0.0156], ["N", 0.4974, 0.8396, 0.0126], ["N", 0.5177, 0.3495, 0.0136], ["N", 0.6755, 0.6718, 0.0153], ["N", 0.8281, 0.9927, 0.0101], ["N", 0.6667, 0.1707, 0.0104], ["N", 0.8428, 0.5089, 0.0195], ["N", 0.0069, 0.8391, 0.0132], ["N", 0.9913, 0.3274, 0.0123], ["Ga", 0.1663, 0.6637, 0.0518], ["Ga", 0.3342, 0.0025, 0.0515], ["Ga", 0.1678, 0.1682, 0.0522], ["Ga", 0.3313, 0.4983, 0.0544], ["Ga", 0.4991, 0.8351, 0.0529], ["Ga", 0.5021, 0.3346, 0.0532], ["Ga", 0.6662, 0.6673, 0.0552], ["Ga", 0.8329, 0.9999, 0.0513], ["Ga", 0.6671, 0.1665, 0.0515], ["Ga", 0.8338, 0.4987, 0.0571], ["Ga", 0.0036, 0.8375, 0.0538], ["Ga", 0.9984, 0.3319, 0.0522], ["N", 0.0, 0.5, 0.0664], ["N", 0.1667, 0.8333, 0.0664], ["N", 0.0, 0.0, 0.0664], ["N", 0.1667, 0.3333, 0.0664], ["N", 0.3333, 0.6667, 0.0664], ["N", 0.3333, 0.1667, 0.0664], ["N", 0.5, 0.5, 0.0664], ["N", 0.6667, 0.8333, 0.0664], ["N", 0.5, 0.0, 0.0664], ["N", 0.6667, 0.3333, 0.0664], ["N", 0.8333, 0.6667, 0.0664], ["N", 0.8333, 0.1667, 0.0664], ["Ga", 0.0, 0.5, 0.1065], ["Ga", 0.1667, 0.8333, 0.1065], ["Ga", 0.0, 0.0, 0.1065], ["Ga", 0.1667, 0.3333, 0.1065], ["Ga", 0.3333, 0.6667, 0.1065], ["Ga", 0.3333, 0.1667, 0.1065], ["Ga", 0.5, 0.5, 0.1065], ["Ga", 0.6667, 0.8333, 0.1065], ["Ga", 0.5, 0.0, 0.1065], ["Ga", 0.6667, 0.3333, 0.1065], ["Ga", 0.8333, 0.6667, 0.1065], ["Ga", 0.8333, 0.1667, 0.1065], ["N", 0.1667, 0.6667, 0.1196], ["N", 0.3333, 1.0, 0.1196], ["N", 0.1667, 0.1667, 0.1196], ["N", 0.3333, 0.5, 0.1196], ["N", 0.5, 0.8333, 0.1196], ["N", 0.5, 0.3333, 0.1196], ["N", 0.6667, 0.6667, 0.1196], ["N", 0.8333, 1.0, 0.1196], ["N", 0.6667, 0.1667, 0.1196], ["N", 0.8333, 0.5, 0.1196], ["N", 0.0, 0.8333, 0.1196], ["N", 1.0, 0.3333, 0.1196], ["Ga", 0.1667, 0.6667, 0.1597], ["Ga", 0.3333, 1.0, 0.1597], ["Ga", 0.1667, 0.1667, 0.1597], ["Ga", 0.3333, 0.5, 0.1597], ["Ga", 0.5, 0.8333, 0.1597], ["Ga", 0.5, 0.3333, 0.1597], ["Ga", 0.6667, 0.6667, 0.1597], ["Ga", 0.8333, 1.0, 0.1597], ["Ga", 0.6667, 0.1667, 0.1597], ["Ga", 0.8333, 0.5, 0.1597], ["Ga", 0.0, 0.8333, 0.1597], ["Ga", 1.0, 0.3333, 0.1597], ["N", 0.0, 0.5, 0.1729], ["N", 0.1667, 0.8333, 0.1729], ["N", 0.0, 0.0, 0.1729], ["N", 0.1667, 0.3333, 0.1729], ["N", 0.3333, 0.6667, 0.1729], ["N", 0.3333, 0.1667, 0.1729], ["N", 0.5, 0.5, 0.1729], ["N", 0.6667, 0.8333, 0.1729], ["N", 0.5, 0.0, 0.1729], ["N", 0.6667, 0.3333, 0.1729], ["N", 0.8333, 0.6667, 0.1729], ["N", 0.8333, 0.1667, 0.1729], ["Ga", 0.0, 0.5, 0.213], ["Ga", 0.1667, 0.8333, 0.213], ["Ga", 0.0, 0.0, 0.213], ["Ga", 0.1667, 0.3333, 0.213], ["Ga", 0.3333, 0.6667, 0.213], ["Ga", 0.3333, 0.1667, 0.213], ["Ga", 0.5, 0.5, 0.213], ["Ga", 0.6667, 0.8333, 0.213], ["Ga", 0.5, 0.0, 0.213], ["Ga", 0.6667, 0.3333, 0.213], ["Ga", 0.8333, 0.6667, 0.213], ["Ga", 0.8333, 0.1667, 0.213], ["N", 0.1667, 0.6667, 0.2261], ["N", 0.3333, 1.0, 0.2261], ["N", 0.1667, 0.1667, 0.2261], ["N", 0.3333, 0.5, 0.2261], ["N", 0.5, 0.8333, 0.2261], ["N", 0.5, 0.3333, 0.2261], ["N", 0.6667, 0.6667, 0.2261], ["N", 0.8333, 1.0, 0.2261], ["N", 0.6667, 0.1667, 0.2261], ["N", 0.8333, 0.5, 0.2261], ["N", 0.0, 0.8333, 0.2261], ["N", 1.0, 0.3333, 0.2261], ["H", 0.3333, 1.0, 0.247], ["H", 0.1667, 0.1667, 0.247], ["H", 0.3333, 0.5, 0.247], ["H", 0.5, 0.8333, 0.247], ["H", 0.6667, 0.6667, 0.247], ["H", 0.6667, 0.1667, 0.247], ["H", 0.8333, 0.5, 0.247], ["H", 0.0, 0.8333, 0.247], ["H", 1.0, 0.3333, 0.247], ["N", 0.8288, 0.1595, 0.9549], ["La", 0.8649, 0.4198, 0.6368], ["N", 0.0601, 0.1965, 0.9013], ["N", 0.4975, 0.6454, 0.9721], ["O", 0.5019, 0.5341, 0.6131], ["N", 0.6047, 0.3438, 0.8478], ["O", 0.8993, 0.0778, 0.6806], ["La", 0.787, 0.1978, 0.7019], ["N", 0.9904, 0.664, 0.6027], ["N", 0.3079, 0.0662, 0.8962], ["N", 0.2515, 0.261, 0.7218], ["O", 0.1442, 0.0432, 0.7788], ["O", 0.7073, 0.1882, 0.6567], ["O", 0.8779, 0.234, 0.6106], ["La", 0.4804, 0.3765, 0.6445], ["Zr", 0.8115, 0.4106, 0.8714], ["Zr", 0.3757, 0.4442, 0.9486], ["La", 0.2021, 0.4662, 0.8857], ["La", 0.5689, 0.4978, 0.874], ["O", 0.9645, 0.5884, 0.7383], ["O", 0.5468, 0.9059, 0.8815], ["N", 0.1727, 0.3725, 0.9602], ["La", 0.4952, 0.1106, 0.8628], ["O", 0.0046, 0.1747, 0.8081], ["O", 0.638, 0.8235, 0.7577], ["La", 0.3001, 0.9721, 0.8022], ["O", 0.5477, 0.5831, 0.8294], ["Zr", 0.3922, 0.9292, 0.7], ["O", 0.5011, 0.38, 0.7804], ["O", 0.4841, 0.0029, 0.9578], ["Zr", 0.0195, 0.1838, 0.9421], ["O", 0.8762, 0.7527, 0.7887], ["O", 0.3147, 0.342, 0.8654], ["O", 0.1377, 0.7697, 0.8193], ["La", 0.0986, 0.062, 0.6896], ["La", 0.0606, 0.7591, 0.8677], ["O", 0.7325, 0.5171, 0.6539], ["O", 0.997, 0.9543, 0.8658], ["La", 0.0365, 0.8258, 0.7542], ["N", 0.3289, 0.9584, 0.7382], ["La", 0.0477, 0.5917, 0.9336], ["O", 0.9578, 0.9248, 0.7236], ["O", 0.2718, 0.7499, 0.6763], ["O", 0.3282, 0.5747, 0.7268], ["La", 0.0866, 0.2246, 0.7614], ["La", 0.1978, 0.8515, 0.6411], ["O", 0.2801, 0.5961, 0.8459], ["La", 0.1569, 0.5693, 0.8072], ["La", 0.3459, 0.3269, 0.8181], ["O", 0.7784, 0.1617, 0.767], ["La", 0.5107, 0.7876, 0.835], ["O", 0.2687, 0.6394, 0.6112], ["O", 0.5853, 0.5836, 0.7247], ["N", 0.4904, 0.9568, 0.6176], ["N", 0.3954, 0.2725, 0.9606], ["La", 0.7316, 0.5257, 0.8095], ["N", 0.2696, 0.0923, 0.8372], ["O", 0.1373, 0.7949, 0.9628], ["La", 0.7116, 0.8385, 0.7123], ["O", 0.3494, 0.4737, 0.6658], ["Zr", 0.1923, 0.1285, 0.8754], ["O", 0.7285, 0.8352, 0.9147], ["O", 0.7755, 0.2108, 0.8656], ["La", 0.5477, 0.9582, 0.7621], ["Zr", 0.8555, 0.3765, 0.7578], ["O", 0.9675, 0.9777, 0.615], ["N", 0.8836, 0.4221, 0.7991], ["O", 0.0068, 0.7655, 0.9146], ["Zr", 0.3881, 0.4536, 0.7049], ["O", 0.6427, 0.3136, 0.6132], ["La", 0.8179, 0.0167, 0.881], ["O", 0.2442, 0.424, 0.7857], ["O", 0.2697, 0.6522, 0.9205], ["O", 0.0218, 0.8437, 0.6649], ["O", 0.6674, 0.8257, 0.6129], ["N", 0.014, 0.5274, 0.8853], ["La", 0.8613, 0.7888, 0.941], ["N", 0.8353, 0.441, 0.9687], ["La", 0.4412, 0.2288, 0.7394], ["La", 0.9649, 0.9529, 0.8173], ["O", 0.3531, 0.1524, 0.6162], ["O", 0.7016, 0.3878, 0.9051], ["O", 0.5279, 0.0194, 0.8181], ["O", 0.7582, 0.9479, 0.8351], ["O", 0.3871, 0.7424, 0.7912], ["La", 0.6765, 0.2429, 0.942], ["N", 0.3717, 0.0468, 0.6691], ["N", 0.689, 0.323, 0.7318], ["O", 0.6657, 0.7608, 0.6667], ["O", 0.996, 0.3487, 0.7345], ["N", 0.5875, 0.9689, 0.7105], ["La", 0.7459, 0.5138, 0.7037], ["O", 0.8335, 0.6048, 0.8557], ["N", 0.0279, 0.0107, 0.9583], ["O", 0.9253, 0.4429, 0.682], ["La", 0.7963, 0.0398, 0.6367], ["La", 0.447, 0.697, 0.6404], ["La", 0.7957, 0.1778, 0.8158], ["O", 0.4317, 0.5234, 0.9115], ["La", 0.8161, 0.7444, 0.637], ["O", 0.5089, 0.3657, 0.692], ["La", 0.1242, 0.5622, 0.7096], ["La", 0.4705, 0.5942, 0.7674], ["Zr", 0.5189, 0.1227, 0.637], ["La", 0.4975, 0.8042, 0.925], ["La", 0.2604, 0.0177, 0.9415]]}, "definitions": "The barrier for holes is the channel's valence edge less the insulator's, and that for electrons is the insulator's conduction edge less the channel's. By our own rule, the glass's valence edge passes over one filled level for every 20 anions, which in oxides usually puts it 0.2 to 0.7 eV under the highest, and with nitrogen can put it further. Its conduction edge passes over up to as many empty levels that are spread over fewer than ten atoms.", "run_times": ["r²SCAN and HSE06 on the channel's crystal (4 atoms): 11 s on 16 vCPUs (Intel Xeon).", "melt, quench and vibrations of the glass with PET-MAD, 6 runs (96 atoms): 1,643 to 3,954 s each on 4 vCPUs (AMD EPYC).", "r²SCAN relaxation of the glass in the DFT code, 6 runs (96 atoms): 347 to 2,919 s each on 16 vCPUs (AMD EPYC, Intel Xeon).", "levels of the glass in the DFT code, once with HSE06 and twice with dielectric-dependent PBE0, 6 runs (96 atoms): 234 to 746 s each on 16 vCPUs (AMD EPYC, Intel Xeon).", "melt and quench of the insulator on the channel with PET-MAD, 10 runs (274 atoms): 564 to 1,805 s each on 16 vCPUs (AMD EPYC, Intel Xeon).", "r²SCAN relaxation of the stack in the DFT code, 10 runs (364 atoms): 614 to 1,422 s each on 16 vCPUs (AMD EPYC, Intel Xeon)."]}